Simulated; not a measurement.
{"formula": "Hf4RhGa3", "space_group": "Pmm2", "property": "optical response and colour of a metal", "method": {"name": "r²SCAN", "program": "dft", "known_error": "In our tests on 21 metals, its reflectance near 633 nm missed the measured one by 4 percentage points in the median, but by 19 to 28 in copper, TiN and AuAl₂, and in an earlier test by 38 in VN."}, "notes": ["The spectrum is that of independent particles, without local fields or spin–orbit coupling. The free electrons' damping isn't calculated, but taken as 0.1 eV. The transitions between bands are smeared by 0.1 eV, and their lifetimes, which would smooth peaks and dips, are left out.", "A reflectance is a flat surface's at normal incidence, and the colour is that of its mirror reflection in daylight. They and ε are means over polarisations. The film is free-standing and has that mean ε, and the sunlight is AM1.5G. The sphere is far smaller than the wavelength, and a value for a range is a mean over photon energy.", "The lowest plasmon is taken as the first energy at which ε₁ rises through zero with an ε₂ under 2, or under 5 if that zero is sharp. The strongest peak of energy loss can lie far higher. Over 8 eV ε₁ often grazes zero, so the plasmon can be many eV wide, and another zero could have counted. Its energy hasn't been tested against measurement."], "structure": {"cell": {"a": 3.771, "b": 3.841, "c": 10.163}, "sites": [["Hf", "1a", 0, 0, 0], ["Hf", "1b", 0, 0.5, 0.2952], ["Hf", "1c", 0.5, 0, 0.5023], ["Hf", "1d", 0.5, 0.5, 0.7873], ["Rh", "1a", 0, 0, 0.7384], ["Ga", "1b", 0, 0.5, 0.5654], ["Ga", "1c", 0.5, 0, 0.2274], ["Ga", "1d", 0.5, 0.5, 0.0693]], "relaxed_in": "r²SCAN", "starting_structure": "a calculated one from the Alexandria database"}, "values": {"unscreened_plasma_energy_of_free_electrons_eV": 3.44, "least_unscreened_plasma_energy_over_polarisations_eV": 2.12, "polarisation_of_plasmon_and_onset": "along b", "lowest_plasmon_eV": 15.64, "interband_onset_eV": null, "reflectance_percent": {"450 nm": 46, "550 nm": 48, "633 nm": 54, "650 nm": 55}, "permittivity_at_633_nm": {"ε1": -2.4, "ε2": 17}, "interband_ε2": {"0.5 eV": 63, "0.75 eV": 52, "1 eV": 46, "1.25 eV": 33, "1.5 eV": 28, "2 eV": 16, "3 eV": 12, "5 eV": 10}, "plasmonic_quality_−ε1/ε2_at_633_nm": 0.14, "colour_CIELAB": {"L*": 76, "a*": 4, "b*": 3, "C*": 5}, "sunlight_absorbed_by_an_opaque_piece_percent": 42, "daylight_through_a_10_nm_film_percent": 30, "width_of_hyperbolic_range_eV": 0.0, "absorption_of_a_small_sphere_in_water_um2_per_um3": {"400 to 700 nm": 18, "700 to 1350 nm": 5.0}, "mean_interband_ε2_from_800_to_2500_nm": 44}, "ground_state": {"method": "r²SCAN", "program": "dft", "energy_above_hull_meV_per_atom": 51, "magnetic_order": "none"}, "notes_on_the_results": {"notes": ["The free electrons' plasma energy is 3.44 eV (3.8 along a, 4.1 along b and 2.1 along c). The plasmon is given for light polarised along b, where the crystal conducts best. That polarisation's ε₁ first rises through zero at 0.79 eV, but with an ε₂ of 52 that is too damped to count as a plasmon. The lowest zero that is sharp, or has little loss, is the plasmon at 15.64 eV.", "For light polarised along b, the ε₂ of the transitions between bands is already over 1 at 0.3 eV, the lowest energy that is looked at, so no onset is given. A clear window, in which it stays under 1 just above the plasmon, is looked for only where the plasmon lies under 5 eV.", "At 633 nm, depending on the polarisation, it reflects 55% along a, 52% along b and 53% along c, a contrast of 3 points.", "The absorption of a small sphere of it in water has no strong, clear peak between 0.5 and 5 eV, but rises to 45 μm² per μm³ by 5 eV. The sphere's plasmon needs ε₁ near −3.5 and a small ε₂.", "From 2.17 eV to 3.26 eV, ε₁ is negative for one polarisation and positive for another, and that is the widest of several such stretches. But to count as hyperbolic it has to be larger in size than ε₂ in both, and no such range is 0.05 eV wide. Within that stretch it comes nearest at 2.27 eV, where ε is −0.80 + 14i along a, 1.6 + 13i along b and −1.6 + 13i along c."]}, "run_times": {"this_property": ["r²SCAN single point with independent-particle optics (8 atoms, 384 k-points, 192-point k-mesh for the optics, 151 bands, k·p interpolation between the k-points): 1.7 min on 4 vCPUs (AMD EPYC)."]}}